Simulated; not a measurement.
{"formula": "KCu2F5", "space_group": "C2/c", "property": "band gap", "method": {"name": "HSE06, without phonons or spin–orbit coupling", "program": "dft", "known_error": "In our tests on 44 magnetic insulators of 3d metals, HSE06 missed the measured gap, mostly an edge of absorption, by 0.7 eV on average, and was usually too wide."}, "notes": ["HSE06's band edges were sought on its k-mesh, at points where the ground state's bands lie at or near their edges, and where its own levels pointed to a narrower gap. So a place that symmetry doesn't fix is usually taken from those bands, and is only rough.", "Excitations within a partly filled d shell can absorb light far below this gap.", "Coordinates of k are in the reciprocal axes of the conventional cell.", "The remaining notes are on the crystal's structure and ground state.", "r²SCAN can choose the wrong magnetic order, or give one to a crystal that really has none."], "structure": {"cell": {"a": 8.889, "b": 10.431, "c": 6.1, "beta": 127.78}, "sites": [["K", "4e", 0, 0.3524, 0.25], ["Cu", "4a", 0, 0, 0], ["Cu", "4c", 0.25, 0.25, 0], ["F", "4e", 0, 0.6791, 0.25], ["F", "8f", 0.1574, 0.1364, 0.2137], ["F", "8f", 0.1978, 0.1127, 0.7556]], "relaxed_in": "r²SCAN", "starting_structure": "a calculated one, made by putting other elements into a structure from the Materials Project or the Crystallography Open Database and relaxing it with the learned potential PET-OMat"}, "values": {"band_gap_eV": 4.56, "gap_type": "indirect", "valence_top_at": "Γ", "conduction_bottom_at": "near k = (0.05, 0.72, 0.17)", "least_direct_gap_eV": 4.61, "least_direct_gap_at": "Γ", "sizes_of_the_largest_moments_within_atomic_spheres_μB": {"Cu": 0.82}}, "ground_state": {"method": "r²SCAN", "program": "dft", "energy_above_hull_meV_per_atom": 33, "band_gap_eV": 1.29, "magnetic_order": "antiferromagnetic"}, "notes_on_the_results": {"notes": ["The remaining notes are on the crystal's structure and ground state.", "The crystal's relaxation began in space group Imma with 16 atoms in the primitive cell, and didn't keep that symmetry."]}, "run_times": {"this_property": ["HSE06 single point with band energies (16 atoms, 36 k-points, bands at 6 k-points, spin-polarised): 53 s on 16 vCPUs (Intel Xeon 6975P-C)."]}}